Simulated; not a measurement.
{"formula": "NbPd3Pt4", "space_group": "I4/mmm", "property": "optical response and colour of a metal", "method": {"name": "r²SCAN", "program": "dft", "known_error": "In our tests on 21 metals, its reflectance near 633 nm missed the measured one by 4 percentage points in the median, but by 19 to 28 in copper, TiN and AuAl₂, and in an earlier test by 38 in VN."}, "notes": ["The spectrum is that of independent particles, without local fields or spin–orbit coupling. The free electrons' damping isn't calculated, but taken as 0.1 eV. The transitions between bands are smeared by 0.1 eV, and their lifetimes, which would smooth peaks and dips, are left out.", "A reflectance is a flat surface's at normal incidence, and the colour is that of its mirror reflection in daylight. They and ε are means over polarisations. The film is free-standing and has that mean ε, and the sunlight is AM1.5G. The sphere is far smaller than the wavelength, and a value for a range is a mean over photon energy. The dip is the lowest clear local minimum from 390 to 750 nm, and its place is only rough.", "The lowest plasmon is taken as the first energy at which ε₁ rises through zero with an ε₂ under 2, or under 5 if that zero is sharp."], "structure": {"cell": {"a": 3.949, "c": 15.73}, "sites": [["Nb", "2a", 0, 0, 0], ["Pd", "2b", 0, 0, 0.5], ["Pd", "4e", 0, 0, 0.2523], ["Pt", "8g", 0, 0.5, 0.1213]], "relaxed_in": "r²SCAN", "starting_structure": "a calculated one from the Alexandria database"}, "values": {"unscreened_plasma_energy_of_free_electrons_eV": 4.01, "least_unscreened_plasma_energy_over_polarisations_eV": 3.11, "polarisation_of_plasmon_and_onset": "across c", "lowest_plasmon_eV": null, "interband_onset_eV": null, "reflectance_percent": {"450 nm": 59, "550 nm": 66, "633 nm": 67, "650 nm": 67}, "permittivity_at_633_nm": {"ε1": -10, "ε2": 32}, "dip_in_reflectance": {"wavelength_nm": 470, "reflectance_percent": 59}, "interband_ε2": {"0.5 eV": 87, "0.75 eV": 84, "1 eV": 69, "1.25 eV": 71, "1.5 eV": 49, "2 eV": 31, "3 eV": 20, "5 eV": 5.1}, "plasmonic_quality_−ε1/ε2_at_633_nm": 0.32, "colour_CIELAB": {"L*": 85, "a*": 0, "b*": 5, "C*": 5}, "sunlight_absorbed_by_an_opaque_piece_percent": 31, "daylight_through_a_10_nm_film_percent": 15, "width_of_hyperbolic_range_eV": 0.0, "absorption_of_a_small_sphere_in_water_um2_per_um3": {"400 to 700 nm": 11, "700 to 1350 nm": 2.6}, "mean_interband_ε2_from_800_to_2500_nm": 72}, "ground_state": {"method": "r²SCAN", "program": "dft", "energy_above_hull_meV_per_atom": 8, "magnetic_order": "none"}, "notes_on_the_results": {"notes": ["The free electrons' plasma energy is 4.01 eV (4.4 across c and 3.1 along c). The plasmon is given for light polarised across c, where the crystal conducts best. That polarisation's ε₁ first rises through zero at 8.46 eV, but with an ε₂ of 2.9 that is too damped to count as a plasmon. With such a loss a zero counts only if its width is under a fifth of its energy, and this one's width is 5.41 eV. That polarisation has no plasmon up to 24 eV.", "For light polarised across c, the ε₂ of the transitions between bands is already over 1 at 0.3 eV, the lowest energy that is looked at, so no onset is given.", "At 633 nm, depending on the polarisation, it reflects 68% across c and 65% along c, a contrast of 3 points.", "The absorption of a small sphere of it in water has no strong, clear peak between 0.5 and 5 eV, but rises to 101 μm² per μm³ by 5 eV. The sphere's plasmon needs ε₁ near −3.5 and a small ε₂.", "From 0.40 eV to 1.28 eV, ε₁ is negative for one polarisation and positive for another. But to count as hyperbolic it has to be larger in size than ε₂ in both, and no such range is 0.05 eV wide. Within that stretch it comes nearest at 0.49 eV, where ε is −33 + 111i across c and 23 + 80i along c."]}, "run_times": {"this_property": ["r²SCAN single point with independent-particle optics (8 atoms, 512 k-points, 149 bands, k·p interpolation between the k-points): 63 s on 4 vCPUs (AMD EPYC)."]}}